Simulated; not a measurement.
{"formula": "AgC3N2H6S", "space_group": "P-1", "property": "point defect", "of": {"defect": "H vacancy", "site": ["H", "2i", 0.3956, 0.3421, 0.4953]}, "method": {"name": "DD-RSH-CAM supercell at one k-point, with the atoms held where r²SCAN+rVV10 left them after a search in PBEsol, and corrected for its size", "program": "VASP 6.6.1, with our DFT code for the band gap and the permittivities, and pydefect 0.10.1 for the correction"}, "notes": ["Only the nearest neighbours are listed, so longer bonds may be left out.", "The remaining notes are on the crystal's structure and ground state.", "r²SCAN+rVV10 puts Cu's and Ag's filled d levels too high, so such a compound's gap is typically 0.6 to 1.1 eV too narrow, and can close."], "caution": "Some of these results are doubtful; see the notes after them.", "values": {"host_band_gap_eV": 6.19, "stable_charges": [1, 0, -1], "further_charges_may_be_stable": true, "transition_levels": [{"charges": "+1/0", "above_valence_band_eV": 3.05, "below_conduction_band_eV": 3.14}, {"charges": "0/-1", "above_valence_band_eV": 5.26, "below_conduction_band_eV": 0.93}]}, "structure": {"cell": {"a": 5.909, "b": 6.994, "c": 7.371, "alpha": 73.72, "beta": 70.31, "gamma": 81.85}, "sites": [["Ag", "2i", 0.0287, 0.1491, 0.1051], ["C", "2i", 0.3915, 0.7541, 0.1337], ["C", "2i", 0.4621, 0.0629, 0.4116], ["C", "2i", 0.4997, 0.7169, 0.6337], ["N", "2i", 0.2424, 0.6766, 0.6912], ["N", "2i", 0.3988, 0.2592, 0.9345], ["H", "2i", 0.1904, 0.7002, 0.5679], ["H", "2i", 0.2215, 0.5295, 0.7613], ["H", "2i", 0.2708, 0.0466, 0.4383], ["H", "2i", 0.3956, 0.3421, 0.4953], ["H", "2i", 0.4381, 0.9907, 0.7216], ["H", "2i", 0.4358, 0.3632, 0.242], ["S", "2i", 0.0977, 0.7668, 0.2354]], "relaxed_in": "r²SCAN+rVV10", "starting_structure": "a measured one from the Crystallography Open Database"}, "ground_state": {"method": "r²SCAN+rVV10", "program": "our DFT code", "energy_above_hull_meV_per_atom": 168, "magnetic_order": "none"}, "notes_on_the_results": {"notes": ["Charges from +3 to −1 were calculated, in a supercell of 104 atoms whose images lie 9.8 Å apart. There, at one mean-value k-point, away from Γ, VASP relaxed eleven defect structures with PBEsol, and then, with r²SCAN+rVV10, the best at each charge that the defect held. A relaxation stops, often at its first step in the second functional, once it is predicted to gain under 4 meV more in the first or 8 meV in the second, and that gain is counted. One that runs out of steps may have up to 50 meV left. The size correction (after Kumagai and Oba) uses a static permittivity of 3.7 to 5.5 by axis. Of three sites it is on the one that is lowest at a charge of +1, by 1.48 and 1.93 eV in PBEsol. Its other charges were started only there, and on another site its levels may differ. Of the six sites that H has, only three were calculated.", "VASP then ran DD-RSH-CAM on three of the defect's structures and on the perfect cell, with the atoms held. Those are the states that were stable in r²SCAN or might become so, and the hybrid hasn't tested any other charge. The valence-band top is the perfect cell's highest level, moved by r²SCAN's step from its k-point to the true top, and the gap of 6.2 eV is DD-RSH-CAM's by our DFT code. DD-RSH-CAM's share of exact exchange falls from 100% at short range to 31% at long range, which is the inverse of the crystal's electronic permittivity, and is half way between at 0.4 Å.", "As the Fermi level rises through the gap, the defect's charge seems to go from +1 to 0, then −1. (+1/0) lies 3.05 eV above the valence-band top and 3.14 eV below the conduction-band bottom. (0/−1) lies 5.26 eV above the valence-band top and 0.93 eV below the conduction-band bottom.", "Counting from the valence-band top, the study from r²SCAN+rVV10's energies, in HSE06's gap of 4.4 eV, has (+1/0) at 1.92 eV; (0/−1) at 3.87 eV. That puts (+1/0) 2.49 eV and (0/−1) 0.55 eV below HSE06's conduction-band bottom.", "At a charge of +1, one Ag atom nearby moves 1.0 Å away from the site, and then has 1 N at 2.25 Å, 1 H at 2.38 Å and 2 S at 2.43 to 2.46 Å, while one other Ag atom moves 0.8 Å towards the site. At a charge of 0, with one unpaired electron and 87% of the atoms' spin on one C, one N and one Ag, its nearest C (at first 1.10 Å away) moves about 0.9 Å outwards. At a charge of −1, its nearest C (at first 1.10 Å away) moves about 0.2 Å inwards.", "At a charge of 0, DD-RSH-CAM leaves a force of 1.0 eV/Å, net of any in the perfect cell, on an atom, so that state might gain up to some tenths of an eV by relaxing.", "The study in r²SCAN has these doubts, which the hybrid hasn't tested. A separate search, for the crystal's doping limits, found this defect lower, with a formation energy at the valence-band top of 3.54 eV at a charge of −1, though perhaps on another site. So a stable charge or a level may be missing or wrong here.", "In the study in r²SCAN, the last electron at a charge of −1 is bound hardly more deeply, if at all, than one that traps itself in the perfect crystal, which gains 0.68 eV with its self-interaction avoided. So it may belong or pass to the host, and that charge may not be stable.", "The remaining notes are on the crystal's structure and ground state.", "Its volume ends 6% smaller than in the measured structure from which it began. The calculation leaves out thermal and zero-point expansion."], "on_the_method": {"known_error": "This sort of defect wasn't checked systematically, but donors' levels deeper than 0.1 eV were 0.4 eV from measured ones on average, and anion vacancies' 0.2 eV."}}, "run_times": {"this_property": ["Our DFT code, r²SCAN DFPT permittivity and Born charges with their ground state (26 atoms, 36 k-points, further k-points of its own for the field's response): 9 s on 16 vCPUs (AMD EPYC).", "Our DFT code, RPA@r²SCAN dielectric matrix at one q-point with its ground state (26 atoms, 2 k-points, 1,147 empty bands, 150 eV screening cutoff): 19 s on 16 vCPUs (AMD EPYC).", "Our DFT code, DD-RSH-CAM single point (26 atoms, 24 k-points): 94 s on 16 vCPUs (Intel Xeon).", "Our DFT code, DD-RSH-CAM's screened stand-in single point with band energies (26 atoms, 24 k-points, bands at 2 k-points): 84 s on 16 vCPUs (Intel Xeon).", "Our DFT code, r²SCAN single point (26 atoms, 36 k-points): 14 s on 4 vCPUs (AMD EPYC).", "Our DFT code, r²SCAN single point (26 atoms, 175 k-points): 17 s on 16 vCPUs (AMD EPYC).", "Our DFT code, r²SCAN single point with band energies, 2 runs (26 atoms, 36 k-points): 8 s (bands at 156 k-points) and 10 s (bands at 59 k-points) on 16 vCPUs (AMD EPYC).", "Our DFT code, HSE06 single point with band energies (26 atoms, 24 k-points, bands at 2 k-points): 87 s on 16 vCPUs (AMD EPYC).", "Our DFT code, r²SCAN single point with band energies (26 atoms, 75 k-points, bands at 4 k-points): 8 s on 16 vCPUs (AMD EPYC).", "Our DFT code, r²SCAN DFPT Γ-point phonons, permittivity and Born charges with their ground state (26 atoms, 36 k-points, further k-points of its own for the field's response): 53 s on 16 vCPUs (AMD EPYC).", "pydefect, finite-size charge corrections, 12 runs: 2 to 3 s each on 4 vCPUs, summing to 27 s.", "Its runs, timed or not, include those on the perfect crystal, and the semilocal search for the defect's structures."]}}